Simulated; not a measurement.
{"formula": "Al2GeO5", "space_group": "Pnnm", "property": "orbital make-up of the electronic states", "method": {"name": "r²SCAN, with Löwdin's projections of the states", "program": "our DFT code", "known_error": "In our tests on 61 crystals, our DFT code and VASP agreed within 0.05 eV on a centre and 1 point on a share nine times in ten, but another choice of orbitals often changes a share by 10 to 60% of itself, and typically moves a centre by 0.1 eV, or by 0.3 for an early metal's d and 0.7 for a metal's p."}, "notes": ["Our DFT code projects the states on free atoms' orbitals, made orthogonal by Löwdin's method, and our own script averages over energy, so counts and shares are approximate.", "A shell's centre is the mean energy of the middle 80% of its filled states, over all its element's atoms, and its marks are the means around their 10% and 90% points. Its count includes its share of the bonds, so a formally empty shell has one too.", "What a shell has below the lowest energy that is counted, as in the 2s bands of N, O and F, is left out, so its count can be short.", "Energies are from the valence-band top, and states are counted down to −12 eV, or −17 for Ge 4s. A shell may have gaps between its marks, so its centre is a mean and needn't be a level. Weight in a distant band can pull a mark far out, and the centre too.", "The shares of the highest filled and the lowest empty state are means over any states that are degenerate with them. Those within 0.3 eV can differ, since a flatter band nearby can outweigh that state.", "The remaining notes are on the crystal's structure and ground state.", "The gap in r²SCAN is typically 20 to 30% too narrow, by our tests."], "caution": "Some of these results are doubtful; see the notes after them.", "structure": {"cell": {"a": 7.933, "b": 8.048, "c": 5.664}, "sites": [["Al", "4e", 0, 0, 0.2431], ["Al", "4g", 0.1287, 0.3622, 0], ["Ge", "4g", 0.2461, 0.7531, 0], ["O", "4g", 0.0717, 0.1387, 0], ["O", "4g", 0.0973, 0.5969, 0], ["O", "4g", 0.4328, 0.6359, 0], ["O", "8h", 0.2281, 0.8775, 0.2512]], "relaxed_in": "r²SCAN", "starting_structure": "a calculated one from the Alexandria database"}, "values": {"filled_shells": {"Al 3p": {"electrons_per_atom": 0.7, "centre_eV": -3.78, "lower_mark_eV": -5.8, "upper_mark_eV": -1.8}, "Ge 4s": {"electrons_per_atom": 0.5, "centre_eV": -7.57, "lower_mark_eV": -8.3, "upper_mark_eV": -4.9}, "Ge 4p": {"electrons_per_atom": 1.0, "centre_eV": -4.51, "lower_mark_eV": -6.1, "upper_mark_eV": -2.5}, "O 2p": {"electrons_per_atom": 5.1, "centre_eV": -2.81, "lower_mark_eV": -6.0, "upper_mark_eV": -0.7}}, "shares_within_0.3_eV_of_the_valence_band_top_percent": {"O 2p": 98, "the rest": 2}, "shares_within_0.3_eV_of_the_conduction_band_bottom_percent": {"Ge 4s": 24, "O 2p": 8, "Al 3p": 5, "Ge 4p": 4, "the rest": 60}, "shares_of_the_highest_filled_state_percent": {"O 2p": 98, "the rest": 1}, "shares_of_the_lowest_empty_state_percent": {"Ge 4s": 25, "O 2p": 6, "Ge 4p": 3, "Al 3p": 1, "the rest": 66}}, "ground_state": {"method": "r²SCAN", "program": "our DFT code", "energy_above_hull_meV_per_atom": 22, "magnetic_order": "none"}, "notes_on_the_results": {"notes": ["The rest of the states lies in shells that aren't named, such as most elements' outer s, or in no orbital, as between the atoms. At the conduction-band bottom it is so large that the named shells are a poor description.", "The remaining notes are on the crystal's structure and ground state.", "The crystal lies 22 meV per atom above another structure of this formula, one built by analogy with a form of Al₂SiO₅, in space group P-1."]}, "run_times": {"this_property": ["Our DFT code, r²SCAN single point with density of states (32 atoms, 60 k-points, 490-point k-mesh for the density of states): 39 s on 16 vCPUs (Intel Xeon)."]}}